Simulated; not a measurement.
{"formula": "K2Al2Sb3", "space_group": "P2_1/c", "property": "orbital make-up of the electronic states", "method": {"name": "r²SCAN+rVV10, with Löwdin's projections of the states", "program": "our DFT code", "known_error": "In our tests on 61 crystals, our DFT code and VASP agreed within 0.05 eV on a centre and 1 point on a share nine times in ten, but another choice of orbitals often changes a share by 10 to 60% of itself, and typically moves a centre by 0.1 eV, or by 0.3 for an early metal's d and 0.7 for a metal's p."}, "notes": ["Our DFT code projects the states on free atoms' orbitals, made orthogonal by Löwdin's method, and our own script averages over energy, so counts and shares are approximate.", "A shell's centre is the mean energy of the middle 80% of its filled states, over all its element's atoms, and its marks are the means around their 10% and 90% points. Its count includes its share of the bonds, so a formally empty shell has one too.", "Energies are from the valence-band top, and states are counted down to −17 eV. A shell may have gaps between its marks, so its centre is a mean and needn't be a level. Weight in a distant band can pull a mark far out, and the centre too.", "The shares of the highest filled and the lowest empty state are means over any states that are degenerate with them. Those within 0.3 eV can differ, since a flatter band nearby can outweigh that state.", "The rest of the states lies in shells that aren't named, such as most elements' outer s, or in no orbital, as between the atoms. Most metals' empty p shells aren't projected on, so their neighbours' counts and shares take in part of that weight.", "These states are calculated without spin–orbit coupling, which would split Sb 5p.", "The remaining notes are on the crystal's structure and ground state.", "Without spin–orbit coupling, a narrow gap in r²SCAN+rVV10 of a compound of Sb, Te, Hg or Tl can be too wide as well as too narrow."], "values": {"filled_shells": {"K 3p": {"electrons_per_atom": 6.0, "centre_eV": -14.55, "lower_mark_eV": -14.7, "upper_mark_eV": -14.4}, "Al 3p": {"electrons_per_atom": 1.9, "centre_eV": null, "lower_mark_eV": null, "upper_mark_eV": -0.8}, "Sb 5s": {"electrons_per_atom": 1.6, "centre_eV": -8.6, "lower_mark_eV": -10.1, "upper_mark_eV": -4.4}, "Sb 5p": {"electrons_per_atom": 3.9, "centre_eV": -1.84, "lower_mark_eV": -4.4, "upper_mark_eV": -0.5}}, "shares_within_0.3_eV_of_the_valence_band_top_percent": {"Sb 5p": 84, "Al 3p": 11, "Sb 5s": 1, "the rest": 4}, "shares_within_0.3_eV_of_the_conduction_band_bottom_percent": {"Sb 5p": 68, "Sb 5s": 8, "Al 3p": 8, "the rest": 16}, "shares_of_the_highest_filled_state_percent": {"Sb 5p": 83, "Al 3p": 14, "the rest": 2}, "shares_of_the_lowest_empty_state_percent": {"Sb 5p": 63, "Sb 5s": 11, "Al 3p": 9, "the rest": 18}}, "structure": {"cell": {"a": 14.762, "b": 7.232, "c": 16.541, "beta": 90.58}, "sites": [["K", "4e", 0.0574, 0.0534, 0.1017], ["K", "4e", 0.1504, 0.5449, 0.019], ["K", "4e", 0.3598, 0.0293, 0.0084], ["K", "4e", 0.4253, 0.5336, 0.1086], ["Al", "4e", 0.0946, 0.738, 0.2618], ["Al", "4e", 0.187, 0.2184, 0.328], ["Al", "4e", 0.3157, 0.7344, 0.3225], ["Al", "4e", 0.4057, 0.2118, 0.2695], ["Sb", "4e", 0.0246, 0.0428, 0.3334], ["Sb", "4e", 0.1712, 0.5572, 0.3891], ["Sb", "4e", 0.2473, 0.6748, 0.6749], ["Sb", "4e", 0.2527, 0.2242, 0.1776], ["Sb", "4e", 0.3358, 0.0514, 0.4026], ["Sb", "4e", 0.4718, 0.5375, 0.3246]], "relaxed_in": "r²SCAN+rVV10", "starting_structure": "a measured one from the Crystallography Open Database"}, "ground_state": {"method": "r²SCAN+rVV10", "program": "our DFT code", "energy_above_hull_meV_per_atom": 0, "magnetic_order": "none"}, "notes_on_the_results": {"notes": ["Part of Al 3p lies far down, among the s bands, which pull its lower mark down to −9.2 eV, and can pull its centre too, which comes out at −3.60 eV, so neither is given as a value.", "The highest energy at which K 3p holds most of the states is −14.40 eV, and the next band begins 3.75 eV above that."]}, "run_times": {"this_property": ["Our DFT code, r²SCAN+rVV10 single point with density of states (56 atoms, 36 k-points, 128-point k-mesh for the density of states): 13 min on 16 vCPUs (Intel Xeon)."]}}